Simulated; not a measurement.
{"formula": "C15H17IO3", "space_group": "P-1", "property": "Bader charges", "method": {"name": "r²SCAN+rVV10, with Bader's analysis of the density", "program": "our DFT code", "known_error": "In our tests on over 100 crystals, our DFT code's and VASP's mean charges of an element differed by 0.01 e in the median, and by about 0.3 e at most, in perchlorates, where our DFT code's match a calculation with all the electrons."}, "notes": ["Sites are numbered by element in the order of the structure's list, and are given only where an element's atoms differ by 0.05 e or more.", "A Bader charge is not an oxidation state: in a salt it's usually smaller, and in an alloy it also counts how the atoms share the space.", "Our own script averages the atoms' charges, and gives any maximum of the density on a bond between two like atoms of a non-metal or metalloid to those atoms.", "The values leave out spin–orbit coupling.", "The remaining notes are on the crystal's structure and ground state.", "In a crystal of molecules, the gap in r²SCAN+rVV10 was typically 35 to 45% narrower than by G₀W₀ in our tests."], "values": {"mean_charges_e": {"C": 0.14, "H": 0.04, "O": -1.22, "I": 0.77}, "charges_of_unlike_sites_e": {"C1": -0.01, "C2": -0.31, "C3": 0.57, "C4": -0.02, "C5": -0.04, "C6": -0.02, "C7": 0.42, "C8": -0.02, "C9": -0.03, "C10": 0.1, "C11": -0.02, "C12": 0.99, "C13": -0.4, "C14": 0.96, "C15": -0.04, "H1": 0.02, "H2": 0.07, "H3": 0.02, "H4": 0.08, "H5": 0.02, "H6": 0.02, "H7": 0.07, "H8": 0.04, "H9": 0.0, "H10": 0.05, "H11": -0.02, "H12": 0.12, "H13": 0.07, "H14": 0.06, "H15": 0.02, "H16": 0.07, "H17": 0.02, "O1": -1.17, "O2": -1.23, "O3": -1.25}, "mean_basin_volumes_Å3": {"C": 9.4, "H": 6.4, "O": 16.6, "I": 32.9}}, "structure": {"cell": {"a": 7.907, "b": 8.842, "c": 10.623, "alpha": 73.2, "beta": 86.65, "gamma": 69.78}, "sites": [["C", "2i", 0.0077, 0.453, 0.2308], ["C", "2i", 0.0161, 0.3457, 0.3559], ["C", "2i", 0.1141, 0.6167, 0.5527], ["C", "2i", 0.1353, 0.3945, 0.8052], ["C", "2i", 0.1728, 0.9716, 0.8279], ["C", "2i", 0.2189, 0.7009, 0.998], ["C", "2i", 0.234, 0.7033, 0.3453], ["C", "2i", 0.2542, 0.462, 0.5884], ["C", "2i", 0.2641, 0.3536, 0.7142], ["C", "2i", 0.3095, 0.7957, 0.8882], ["C", "2i", 0.3623, 0.7031, 0.7828], ["C", "2i", 0.3904, 0.1427, 0.1554], ["C", "2i", 0.405, 0.1638, 0.2819], ["C", "2i", 0.4738, 0.7722, 0.6762], ["C", "2i", 0.4782, 0.8061, 0.9441], ["H", "2i", 0.0501, 0.9612, 0.7946], ["H", "2i", 0.1103, 0.4182, 0.162], ["H", "2i", 0.0997, 0.6914, 0.9582], ["H", "2i", 0.1456, 0.3085, 0.903], ["H", "2i", 0.137, 0.0407, 0.9014], ["H", "2i", 0.1749, 0.7674, 0.0726], ["H", "2i", 0.2029, 0.8185, 0.2644], ["H", "2i", 0.234, 0.5989, 0.3098], ["H", "2i", 0.2248, 0.045, 0.744], ["H", "2i", 0.2429, 0.7053, 0.735], ["H", "2i", 0.3105, 0.5737, 0.0458], ["H", "2i", 0.3545, 0.4253, 0.519], ["H", "2i", 0.3643, 0.6755, 0.3925], ["H", "2i", 0.3755, 0.2348, 0.7411], ["H", "2i", 0.4419, 0.57, 0.8275], ["H", "2i", 0.4405, 0.8929, 1.0047], ["H", "2i", 0.4421, 0.3175, -0.0093], ["O", "2i", 0.0945, 0.7356, 0.4362], ["O", "2i", 0.2769, 0.0923, 0.1221], ["O", "2i", 0.4573, 0.7668, 0.5619], ["I", "2i", 0.2212, 0.1065, 0.4187]], "relaxed_in": "r²SCAN+rVV10", "starting_structure": "a measured one from the Crystallography Open Database"}, "ground_state": {"method": "r²SCAN+rVV10", "program": "our DFT code", "energy_above_hull_meV_per_atom": 227, "magnetic_order": "none"}, "run_times": {"this_property": ["Our DFT code, r²SCAN+rVV10 single point with Bader charges (72 atoms, 75 k-points): 75 s on 16 vCPUs (Intel Xeon)."]}}